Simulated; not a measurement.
{"material": "amorphous SiO₂/largely crystalline HfO₂ with an oxide layer of 75% Gd and 25% Mg", "family": "dipole layers between amorphous silica and largely crystalline hafnia", "design": {"dopant": "Gd", "codopant": "Mg", "share": 25}, "added_cations_1e14_per_cm2": {"Gd": 5.44, "Mg": 1.81}, "method": "Learned potentials made this structure. NEP89 quenched the two films, and PET-MAD relaxed them, and then, with every mass set to 25 u, melted the middle of the stack at 5000 K, held it at 3200 K for 4.5 ps, cooled it to 1400 K in 9 ps and then to 100 K, and relaxed it. r²SCAN in VASP at 420 eV (PAW, Γ point, dipole correction) then relaxed it for up to 12 steps, towards 0.12 eV/Å. Atoms tagged 0 stayed where the potentials put them, and those tagged 2 moved as one body. A threshold shift is the vacuum step of a blank, which is the same stack with a layer of HfO₂, less this stack's. The learned potential is poor for open 4f shells, so it melted Y in place of Gd, and only the DFT relaxation tells the two apart. There Gd is trivalent, with its 4f electrons held in the core, so their levels are left out of the gap. Our DFT code has no PAW file of Eu, Gd or Yb with 4f in the core, so VASP calculated these cells. The undoped ones are our DFT code's.", "check_against_measurements": "This method missed its check: for six elements, differences between mean shifts were 0.32 V off, where 0.25 was allowed and predicting no change gives 0.44. That supports a large change's direction, and not its size. The other quantities are unchecked. Measured with Gd alone, in other stacks: about −0.35 V from a cap of unknown dose, though +0.11 V without the gate's silicon overlayer (Caraveo-Frescas et al., Applied Physics Letters, 2012).", "limits": "There is no silicon channel, gate metal or fixed charge, and the layer was put at the interface by hand. The potentials have no explicit long-range electrostatics. PET-MAD's energies favour large dipoles more than r²SCAN's do, so it probably exaggerates differences between layers. The slab's free faces can set its gap. The melt's height is fixed by an assumed volume for each oxide, which the added thickness mostly repeats.", "note": "This is one small glass. Its step scatters from glass to glass by 0.6 to 1.2 V, depending on the layer, so only the mean of many is a prediction. A state's shares are of its weight inside VASP's PAW spheres, and another division would give other shares.", "zero_of_the_shifts": "The blank only adds HfO₂ to HfO₂, which should shift nothing, yet its vacuum step lies 0.26 ± 0.05 V from that of the stack with no layer, for an unknown cause. So the zero of these shifts is unsure by about that much, and those from the blank were mostly more negative than the measured ones.", "threshold_shift_of_all_cells_V": {"mean": -0.456, "standard_error": 0.075, "cells": 126, "mean_from_the_stack_with_no_layer": -0.186}, "r2SCAN": {"vacuum_step_hafnia_less_silica_eV": -0.919, "slab_gap_eV": 4.271, "highest_filled_state_shares": {"O": 0.85, "Si": 0.0, "Hf": 0.06, "Gd": 0.09, "Mg": 0.0}, "lowest_empty_state_shares": {"O": 0.14, "Si": 0.0, "Hf": 0.86, "Gd": 0.0, "Mg": 0.0}, "threshold_shift_V": -0.135, "largest_force_left_eV_per_angstrom": 0.05, "dopants": {"Gd": {"effective_coordination_number": 5.74, "oxygen_bond_angstrom": 2.306, "share_of_its_oxygens_on_Si": 0.63, "share_of_its_oxygens_on_Hf": 0.47}, "Mg": {"effective_coordination_number": 4.22, "oxygen_bond_angstrom": 2.048, "share_of_its_oxygens_on_Si": 0.56, "share_of_its_oxygens_on_Hf": 0.44}}, "Si_O_Si_bridges": 40, "oxygens_on_one_Si": 16, "O_O_bonds": 0}, "structure_from_the_learned_potentials": {"cell_angstrom": [10.5, 10.5, 29.0], "elements": "O Si O O O Si Si Si Si O O Si O O Si O O Si O O O Si O O O O O Si Si Si O O O O O Si O Si O Si O O O Si Si O O O Si Si O O Si O Si O O O O O O Si O O Si O O O O O O Si Hf O O Hf O Hf O Hf O O Hf O Hf O O O O O Hf Hf Hf O O Hf O O O Hf O Hf O Hf O O O O Hf Hf Hf Hf O Hf O O O Hf O O O O O Hf O Hf O O O O Hf O O O O Hf O O O O O Hf O O O O O O Gd Gd Gd Mg O Mg O O Gd O O O Gd O Gd", "tags": "0001011010000111101011011110001101000101110000011001111010000110010101112222112111222211111122212211222211112211122221122121221111122111212222111111111111111111111", "positions_angstrom": [[9.705, 2.914, 5.261], [5.353, 4.503, 6.672], [2.316, 9.972, 5.786], [6.242, 3.675, 10.583], [0.91, 6.389, 7.601], [6.499, 6.992, 14.563], [5.735, 10.221, 11.573], [0.956, 6.766, 6.002], [1.815, 5.641, 14.963], [6.154, 0.969, 7.867], [7.594, 1.298, 5.699], [10.492, 2.656, 8.411], [0.578, 3.699, 7.316], [7.801, 8.76, 9.865], [4.949, 2.61, 10.924], [1.281, 7.094, 9.965], [1.452, 10.228, 10.594], [9.18, 1.547, 6.037], [5.344, 10.056, 10.007], [6.654, 5.392, 6.292], [2.569, 4.197, 15.002], [0.914, 9.688, 12.053], [1.204, 1.643, 8.789], [5.431, 1.418, 11.948], [9.839, 9.09, 11.758], [7.421, 3.667, 13.409], [9.55, 4.682, 12.143], [7.882, 5.614, 7.298], [3.874, 9.891, 6.322], [2.011, 6.292, 8.787], [2.85, 6.879, 14.678], [6.416, 6.233, 9.973], [5.508, 2.968, 6.155], [2.602, 5.882, 12.033], [10.183, 0.298, 5.688], [0.75, 9.684, 6.251], [4.953, 0.424, 5.62], [7.819, 7.19, 9.597], [9.308, 1.839, 7.636], [2.598, 4.557, 11.136], [0.807, 0.298, 13.235], [1.346, 3.608, 11.554], [0.666, 5.363, 5.179], [6.073, 1.426, 6.302], [3.725, 6.947, 6.484], [9.153, 5.271, 6.453], [5.13, 4.514, 8.293], [2.47, 4.863, 9.522], [10.25, 3.405, 11.427], [10.303, 4.247, 5.994], [4.221, 5.457, 6.027], [9.921, 3.274, 9.817], [0.651, 0.134, 9.233], [7.407, 10.416, 11.651], [6.306, 4.721, 9.325], [3.804, 10.355, 7.886], [9.57, 0.174, 9.772], [2.442, 7.147, 5.548], [4.506, 8.368, 6.247], [0.769, 9.697, 7.884], [0.193, 8.203, 5.785], [8.663, 9.774, 10.795], [4.943, 9.23, 12.493], [7.91, 7.113, 7.948], [4.909, 0.551, 8.836], [0.393, 5.696, 14.21], [7.689, 4.542, 8.519], [4.433, 1.93, 9.564], [3.37, 6.848, 8.081], [1.722, 8.416, 12.555], [8.785, 6.548, 10.69], [10.095, 1.3, 13.691], [0.976, 6.577, 23.382], [0.968, 2.575, 21.814], [0.976, 5.1, 21.999], [4.474, 1.323, 23.395], [8.03, 2.475, 15.809], [2.352, 10.48, 18.16], [2.726, 5.426, 23.815], [1.188, 2.475, 19.74], [4.295, 3.237, 17.704], [6.773, 4.2, 17.617], [6.224, 3.986, 22.288], [6.226, 0.175, 23.821], [0.973, 1.32, 23.394], [7.972, 10.353, 22.0], [8.301, 2.183, 18.341], [1.456, 8.737, 17.765], [2.676, 9.144, 20.197], [7.572, 5.964, 19.226], [6.637, 6.196, 17.323], [4.46, 2.655, 19.654], [7.975, 6.576, 23.385], [4.471, 7.824, 21.807], [0.974, 10.355, 21.993], [0.463, 5.135, 18.087], [2.723, 2.617, 23.769], [7.97, 2.576, 21.809], [9.484, 4.531, 17.053], [9.868, 1.922, 16.988], [6.227, 7.866, 23.762], [7.974, 1.324, 23.393], [4.475, 10.351, 22.006], [2.724, 3.984, 22.293], [1.158, 3.226, 17.814], [9.857, 0.108, 16.541], [2.726, 3.783, 20.179], [9.975, 3.904, 19.947], [6.224, 9.238, 22.29], [9.724, 9.241, 22.279], [6.428, 2.191, 17.102], [3.374, 2.732, 16.064], [2.92, 1.299, 19.616], [4.475, 6.571, 23.39], [2.718, 7.869, 23.76], [9.717, 2.62, 23.771], [7.97, 7.826, 21.8], [0.974, 8.032, 19.593], [5.659, 1.26, 18.813], [9.726, 5.431, 23.813], [4.474, 5.1, 21.999], [5.188, 2.302, 15.37], [9.725, 7.871, 23.75], [4.225, 7.807, 19.7], [4.471, 2.572, 21.81], [2.723, 9.237, 22.285], [9.696, 9.019, 20.161], [7.454, 5.861, 15.38], [6.228, 8.75, 19.998], [7.572, 8.137, 17.681], [8.15, 7.828, 19.616], [9.726, 0.176, 23.81], [6.225, 5.424, 23.813], [2.498, 6.717, 19.249], [4.126, 9.141, 18.082], [7.942, 3.909, 19.311], [2.72, 0.174, 23.814], [7.499, 8.197, 14.26], [7.974, 5.103, 21.997], [0.977, 7.825, 21.796], [6.221, 2.617, 23.764], [9.723, 3.988, 22.294], [6.645, 0.214, 16.535], [10.462, 2.373, 14.885], [10.061, 6.702, 19.038], [6.168, 3.72, 20.215], [9.78, 2.098, 12.267], [8.727, 0.496, 14.034], [8.238, 9.501, 15.797], [7.32, 5.282, 12.045], [0.394, 6.707, 11.849], [3.58, 7.542, 12.862], [5.44, 7.234, 15.817], [5.982, 9.886, 18.232], [5.847, 6.402, 13.205], [2.64, 0.96, 16.498], [3.318, 7.402, 16.787], [0.553, 0.902, 18.7], [4.908, 6.554, 18.263], [3.894, 3.631, 11.516], [9.074, 4.326, 14.82], [1.569, 5.93, 16.621], [6.882, 1.748, 13.966]]}, "structure_after_r2SCAN": {"cell_angstrom": [10.5, 10.5, 29.0], "elements": "O Si O O O Si Si Si Si O O Si O O Si O O Si O O O Si O O O O O Si Si Si O O O O O Si O Si O Si O O O Si Si O O O Si Si O O Si O Si O O O O O O Si O O Si O O O O O O Si Hf O O Hf O Hf O Hf O O Hf O Hf O O O O O Hf Hf Hf O O Hf O O O Hf O Hf O Hf O O O O Hf Hf Hf Hf O Hf O O O Hf O O O O O Hf O Hf O O O O Hf O O O O Hf O O O O O Hf O O O O O O Gd Gd Gd Mg O Mg O O Gd O O O Gd O Gd", "tags": "0001011010000111101011011110001101000101110000011001111010000110010101112222112111222211111122212211222211112211122221122121221111122111212222111111111111111111111", "positions_angstrom": [[9.705, 2.914, 5.261], [5.353, 4.503, 6.672], [2.316, 9.972, 5.786], [6.269, 3.653, 10.551], [0.91, 6.389, 7.601], [6.86, 7.158, 14.384], [5.862, 10.243, 11.539], [0.956, 6.766, 6.002], [2.266, 5.693, 14.816], [6.154, 0.969, 7.867], [7.594, 1.298, 5.699], [10.492, 2.656, 8.411], [0.578, 3.699, 7.316], [7.918, 8.733, 9.965], [5.003, 2.589, 10.912], [1.319, 7.108, 9.96], [1.632, 10.174, 10.471], [9.18, 1.547, 6.037], [5.446, 10.067, 9.981], [6.654, 5.392, 6.292], [3.048, 4.264, 14.792], [1.167, 9.688, 11.962], [1.204, 1.643, 8.789], [5.534, 1.408, 11.91], [10.049, 9.122, 11.77], [7.636, 3.574, 13.323], [9.667, 4.72, 12.204], [7.882, 5.614, 7.298], [3.874, 9.891, 6.322], [2.011, 6.292, 8.787], [3.276, 6.945, 14.54], [6.458, 6.243, 9.972], [5.508, 2.968, 6.155], [2.895, 5.979, 11.906], [10.183, 0.298, 5.688], [0.75, 9.684, 6.251], [4.953, 0.424, 5.62], [7.889, 7.174, 9.605], [9.308, 1.839, 7.636], [2.749, 4.628, 11.081], [1.238, 0.394, 13.037], [1.429, 3.818, 11.549], [0.666, 5.363, 5.179], [6.073, 1.426, 6.302], [3.725, 6.947, 6.484], [9.153, 5.271, 6.453], [5.13, 4.514, 8.293], [2.525, 4.864, 9.468], [10.367, 3.49, 11.407], [10.303, 4.247, 5.994], [4.221, 5.457, 6.027], [9.974, 3.323, 9.82], [0.716, 0.126, 9.218], [7.544, 10.474, 11.67], [6.309, 4.735, 9.325], [3.804, 10.355, 7.886], [9.666, 0.183, 9.815], [2.442, 7.147, 5.548], [4.506, 8.368, 6.247], [0.769, 9.697, 7.884], [0.193, 8.203, 5.785], [8.809, 9.763, 10.856], [5.12, 9.235, 12.477], [7.91, 7.113, 7.948], [4.909, 0.551, 8.836], [0.818, 5.728, 14.098], [7.689, 4.542, 8.519], [4.42, 1.91, 9.574], [3.37, 6.848, 8.081], [1.954, 8.423, 12.49], [8.892, 6.476, 10.626], [10.537, 1.338, 13.597], [1.592, 6.735, 23.119], [1.584, 2.732, 21.551], [1.592, 5.258, 21.735], [5.09, 1.481, 23.132], [8.579, 2.482, 15.608], [3.005, 10.583, 17.979], [3.342, 5.584, 23.552], [1.813, 2.582, 19.503], [4.801, 3.43, 17.492], [7.322, 4.282, 17.351], [6.84, 4.144, 22.025], [6.842, 0.332, 23.558], [1.588, 1.477, 23.131], [8.588, 10.511, 21.737], [8.875, 2.246, 18.127], [2.06, 8.873, 17.552], [3.275, 9.301, 19.953], [8.197, 6.051, 18.981], [7.203, 6.292, 17.135], [5.052, 2.838, 19.404], [8.591, 6.733, 23.122], [5.087, 7.981, 21.544], [1.59, 10.513, 21.73], [0.942, 5.197, 17.931], [3.339, 2.774, 23.506], [8.585, 2.734, 21.546], [9.902, 4.674, 16.964], [10.455, 1.907, 16.825], [6.843, 8.024, 23.499], [8.59, 1.482, 23.13], [5.091, 10.509, 21.743], [3.34, 4.142, 22.03], [1.677, 3.317, 17.577], [10.424, 0.112, 16.368], [3.311, 3.929, 19.926], [10.572, 4.028, 19.711], [6.84, 9.396, 22.027], [10.339, 9.398, 22.016], [6.983, 2.284, 16.861], [3.884, 2.848, 15.895], [3.533, 1.456, 19.391], [5.091, 6.728, 23.127], [3.334, 8.026, 23.497], [10.333, 2.778, 23.508], [8.586, 7.984, 21.537], [1.584, 8.161, 19.368], [6.203, 1.406, 18.546], [10.341, 5.589, 23.549], [5.09, 5.257, 21.736], [5.677, 2.336, 15.228], [10.341, 8.029, 23.487], [4.861, 7.968, 19.474], [5.087, 2.73, 21.546], [3.339, 9.395, 22.022], [10.3, 9.143, 19.909], [7.907, 6.021, 15.097], [6.852, 8.9, 19.767], [8.157, 8.192, 17.484], [8.777, 7.909, 19.398], [10.342, 0.334, 23.547], [6.84, 5.582, 23.55], [3.13, 6.894, 19.009], [4.74, 9.278, 17.868], [8.547, 3.998, 19.03], [3.336, 0.332, 23.55], [7.823, 8.357, 13.955], [8.59, 5.261, 21.734], [1.592, 7.983, 21.533], [6.837, 2.775, 23.501], [10.338, 4.146, 22.031], [7.23, 0.284, 16.288], [10.984, 2.39, 14.763], [10.669, 6.824, 18.869], [6.773, 3.86, 19.952], [10.027, 2.151, 12.241], [9.233, 0.445, 13.916], [8.805, 9.45, 15.617], [7.422, 5.24, 12.044], [0.549, 6.714, 11.902], [3.866, 7.594, 12.75], [5.945, 7.38, 15.726], [6.58, 10.021, 18.011], [6.044, 6.509, 13.146], [3.2, 1.073, 16.32], [3.807, 7.46, 16.665], [1.183, 0.997, 18.484], [5.545, 6.657, 18.14], [3.946, 3.602, 11.503], [9.428, 4.336, 14.667], [2.031, 5.973, 16.463], [7.289, 1.572, 13.801]]}, "run_times": ["melt and quench of 2 cells with the learned potential PET-MAD, 64 runs (163 atoms): 2,871 to 4,697 s each on 4 vCPUs (AMD EPYC).", "r²SCAN relaxation in VASP, 126 runs (163 atoms): 988 to 4,144 s each on 16 vCPUs (AMD EPYC, Intel Xeon).", "HSE06 single point in VASP, 4 runs (163 atoms): 1,244 to 1,640 s each on 16 vCPUs (AMD EPYC, Intel Xeon)."]}